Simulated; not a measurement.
{"formula": "Ba4YNp3O12", "space_group": "C2/m", "property": "effective masses", "method": {"name": "r²SCAN without spin–orbit coupling or phonons, as the bare bands' conductivity masses, averaged over each edge's carriers at 300 K", "program": "The DFT code and BoltzTraP2 26.3.1"}, "notes": ["A carrier's mass is the harmonic mean over directions.", "The distance to the next band is the least at one k-point, among the states within 0.1 eV of the edge.", "The masses are averaged over magnetic domains.", "A density-of-states mass is that of one band with both spins which would hold as many carriers.", "The moments are held in their order, which a real crystal may have lost at 300 K. Another order, even of nearly the same energy, can halve or double a heavy mass.", "In reality an actinide's 5f bands are much changed by spin–orbit coupling and by correlation, which are left out, so the figures for any edge that is made of them are only a rough guide.", "Coordinates of k are in the reciprocal axes of the conventional cell.", "The remaining notes are on the crystal's structure and ground state.", "A partly filled 5f shell has several states in r²SCAN, and a calculation can end in one that is up to 0.1 eV per atom above the lowest, with another gap and another ranking of the magnetic orders. An order of the 5f electrons can distort a crystal far more here than it really does: in our tests it strained a cubic one by 3.5%.", "The ground state's moments on neptunium are the spins alone, without the orbital moments that spin–orbit coupling brings. The real moments on neptunium, and their order, may be quite different, or they may vanish.", "r²SCAN puts the filled 5f levels of neptunium too high and the empty ones too low, so the real gap may be much wider than r²SCAN's, as it was by 1.5 to 2 eV in our tests of three dioxides.", "With spin–orbit coupling a gap in r²SCAN is usually too narrow, so it needn't be nearer the real one than the gap without.", "r²SCAN can choose the wrong magnetic order, or give one to a crystal that really has none."], "caution": "Some of these results are doubtful; see the notes after them.", "values": {"electron_mass_mₑ": 23, "electron_masses_by_direction_mₑ": {"at 18° from c": 16, "at 18° from the normal to the bc plane": 24, "along b": 39}, "electron_density_of_states_mass_mₑ": 11, "effective_density_of_conduction_states_at_300_K_per_cm3": 8.6e+20, "conduction_bottom_at": "zone-boundary point k = (0.5, 0.5, −0.5)", "distance_to_the_next_conduction_band_of_its_spin_eV": 0.0, "distance_to_the_conduction_bottom_of_the_other_spin_eV": 0.48, "hole_mass_mₑ": 18, "hole_masses_by_direction_mₑ": {"along b": 15, "at 17° from the normal to the ab plane": 15, "at 17° from a": 28}, "hole_density_of_states_mass_mₑ": 9.3, "effective_density_of_valence_states_at_300_K_per_cm3": 7.1e+20, "valence_top_at": "Γ", "distance_to_the_next_valence_band_of_its_spin_eV": 0.0, "distance_to_the_valence_top_of_the_other_spin_eV": 0.01}, "structure": {"cell": {"a": 8.691, "b": 12.443, "c": 7.581, "beta": 124.84}, "sites": [["Ba", "2a", 0, 0, 0], ["Ba", "2b", 0, 0.5, 0], ["Ba", "4f", 0.25, 0.25, 0.5], ["Y", "2c", 0, 0, 0.5], ["Np", "2d", 0, 0.5, 0.5], ["Np", "4e", 0.25, 0.25, 0], ["O", "4g", 0, 0.2849, 0], ["O", "4i", 0.2932, 0, 0.5625], ["O", "8j", 0.0899, 0.1282, 0.7498], ["O", "8j", 0.1584, 0.3774, 0.7422]], "relaxed_in": "r²SCAN", "starting_structure": "a calculated one from the Alexandria database"}, "ground_state": {"method": "r²SCAN", "program": "dft", "energy_above_hull_meV_per_atom": 21, "magnetic_order": "ferrimagnetic", "kind_of_order_is_decided_in_this_method": false}, "notes_on_the_results": {"notes": ["The gap of these bands, 0.67 eV, is well under HSE06's, 2.37, so their edges may be other states than the real ones, or have other shapes.", "The remaining notes are on the crystal's structure and ground state.", "The crystal's relaxation moved far from the starting structure.", "The crystal's relaxation began in space group Im-3m with 20 atoms in the primitive cell, and didn't keep that symmetry.", "The magnetic order is undecided, since most of the net moment is that of Np spins, alone or in chains or layers, on which the other spins' couplings largely cancel, and no order was obtained that differs only in that these alternate."], "on_the_method": {"known_error": "We have no test on magnets or on bands as narrow as its electrons' and holes', whose masses depend strongly on the functional, and whose real carriers often hop as small polarons."}}, "run_times": {"this_property": ["r²SCAN single point with band energies, 4 runs (20 atoms, 6×6×6 k-mesh, spin-polarised): from 6.4 min (bands at 305 k-points) to 10 min (bands at 92 k-points) on 16 vCPUs (Intel Xeon), summing to 31 min.", "BoltzTraP2, band interpolation and Boltzmann transport (20 atoms, 11 bands, 357 irreducible k-points): 8 s on 4 vCPUs (AMD EPYC).", "Together these used 8.2 vCPU-hours."]}}